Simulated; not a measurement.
{"formula": "HfNi4Al3", "space_group": "R-3m", "property": "relaxed structure and formation energy", "method": {"name": "r²SCAN", "program": "dft", "known_error": "On alloys and other crystals with few anions or none in our tests, it missed measured formation enthalpies by 0.05 eV per atom and volumes by 1.5% on average. Its competing phases and elements may have used any of our builds. Put on one zero, their energies agreed within 0.13 meV per atom in nine of ten, but about one magnetic run in fifty ended in another state."}, "notes": ["The values with spin–orbit coupling rest on a further run, with no atom moved. All the others leave it out.", "The hull is built from a list of measured and predicted phases of these elements, in the same method. Most of those were relaxed by a learned potential and then loosely by DFT, which in a few left the potential's cell as it was.", "In our tests the cohesive energies of 22 transition metals missed by 0.4 eV per atom on average, and a compound carries its elements' errors in proportion.", "The states at the Fermi level are averaged over about 0.1 eV.", "A label such as Ni1 counts that element's sites, in the structure's order.", "The formation energy is relative to hcp Hf, ferromagnetic fcc Ni and fcc Al.", "Our list of phases has no other structure of this formula, so none was compared."], "caution": "Some of these results are doubtful; see the notes after them.", "structure": {"cell": {"a": 4.15, "c": 20.65}, "sites": [["Hf", "3a", 0, 0, 0], ["Ni", "6c", 0, 0, 0.1268], ["Ni", "6c", 0, 0, 0.3811], ["Al", "3b", 0, 0, 0.5], ["Al", "6c", 0, 0, 0.2471]], "relaxed_in": "r²SCAN", "before_relaxation": {"source": "a guess, made by putting other elements into a known structure and scaling its cell", "space_group": "R-3m", "cell": {"a": 3.943, "c": 24.052}, "sites": [["Hf", "3a", 0, 0, 0], ["Ni", "6c", 0, 0, 0.1352], ["Ni", "6c", 0, 0, 0.4024], ["Al", "3b", 0, 0, 0.5], ["Al", "6c", 0, 0, 0.2393]]}}, "values": {"formation_energy_eV_per_atom": -0.607, "energy_above_hull_meV_per_atom": 57, "cohesive_energy_eV_per_atom": 5.08, "band_gap_eV": 0.0, "states_at_fermi_level_per_eV_per_atom": 0.53, "unenhanced_sommerfeld_coefficient_mJ_per_K2_per_mol_of_atoms": 1.26, "density_g_per_cm3": 7.99, "volume_Å3_per_atom": 12.83, "magnetic_order": "none", "formation_energy_with_spin_orbit_eV_per_atom": -0.609, "band_gap_with_spin_orbit_eV": 0.0, "states_at_fermi_level_with_spin_orbit_per_eV_per_atom": 0.53, "dimensions_of_bonding": 3, "is_polar": false, "nearest_neighbours_Å": {"Ni–Al": 2.46, "Hf–Ni": 2.59}, "neighbours": {"Hf": "8 Ni (6 at 2.59 and 2 at 2.62 Å) and 6 Al at 2.98 Å", "Ni1": "7 Al (1 at 2.48, 3 at 2.53 and 3 at 2.54 Å), 1 Hf at 2.62 Å and 6 Ni (3 at 2.90 and 3 at 2.91 Å)", "Ni2": "5 Al (1 at 2.46, 3 at 2.52 and 1 at 2.77 Å), 3 Hf at 2.59 Å and 3 Ni at 2.90 Å", "Al1": "8 Ni (2 at 2.46 and 6 at 2.53 Å) and 6 Al at 2.92 Å", "Al2": "8 Ni at 2.48 to 2.77 Å, 3 Al at 2.92 Å and 3 Hf at 2.98 Å"}, "lowest_mixture_of_other_formulas": [{"formula": "NiAl", "space_group": "Pm-3m", "share_of_atoms": 0.5, "formation_energy_eV_per_atom": -0.676, "structure_is_from": "the Materials Project"}, {"formula": "Ni2HfAl", "space_group": "P6_3/mmc", "share_of_atoms": 0.5, "formation_energy_eV_per_atom": -0.653, "structure_is_from": "Alexandria"}], "energy_above_that_mixture_meV_per_atom": 57}, "notes_on_the_results": {"notes": ["DFT reaches this structure both by itself and after a learned potential has taken the relaxation's first steps. No distortion of lower symmetry was looked for, except any that an order of spins or orbitals brings, so the crystal may be unstable against one.", "The crystal's relaxation moved far from the starting structure.", "No lower state came from starting with parallel or opposed spins."]}, "run_times": {"relaxation_and_ground_state": ["The learned potential PET-OMat, first guess at the structure, which DFT may not use (8 atoms): 11 s on 4 vCPUs (AMD EPYC).", "r²SCAN single point, 11 runs: from 5 s (8 atoms, 392 k-points, light settings) to 31 s (16 atoms, 169 k-points, spin-polarised, light settings) on 4 vCPUs, summing to 2.5 min.", "r²SCAN single point, 2 runs (16 atoms, 196 k-points, spin-polarised, light settings): 9 to 17 s each on 16 vCPUs (Intel Xeon).", "r²SCAN relaxation, 3 runs (8 atoms): from 9 s (196 k-points, 2 steps) to 20 s (392 k-points, 6 steps) on 4 vCPUs, summing to 40 s.", "r²SCAN single point with band energies (8 atoms, 500 k-points, bands at 213 k-points): 18 s on 4 vCPUs (Intel Xeon).", "r²SCAN single point with density of states (8 atoms, 196 k-points, 1,568-point k-mesh for the density of states): 21 s on 4 vCPUs (Intel Xeon).", "r²SCAN+SOC single point with density of states (8 atoms, 196 k-points, 1,568-point k-mesh for the density of states): 10 s on 16 vCPUs (AMD EPYC).", "Together these used 26 vCPU-minutes."]}}